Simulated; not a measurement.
{"formula": "CeRh", "space_group": "Cmcm", "property": "phonon-limited electrical resistivity", "method": {"name": "An attempt at harmonic phonons and their coupling to the electrons by linear response in r²SCAN, without spin–orbit coupling, and then at the Boltzmann equation, whose result our own script scales to the converged plasma energy", "program": "dft", "known_error": "In our tests it gave 0.35 to 1.6 times the measured resistivities of 37 compounds, and typically 0.85 times, but no crystal in those tests has f electrons among its bands."}, "notes": ["The remaining notes are on the crystal's structure and ground state.", "r²SCAN leaves the 4f electron of trivalent Ce at the Fermi level, which can make an insulator a metal. A partly filled 4f shell has several states in r²SCAN, and a calculation can end in one that is up to 0.1 eV per atom above the lowest."], "caution": "Some of these results are doubtful; see the notes after them.", "structure": {"cell": {"a": 3.818, "b": 11.509, "c": 3.941}, "sites": [["Ce", "4c", 0, 0.1368, 0.25], ["Rh", "4c", 0, 0.4035, 0.25]], "relaxed_in": "r²SCAN", "starting_structure": "a calculated one from the Materials Project"}, "values": {"resistivity_300K_microohm_cm": null}, "ground_state": {"method": "r²SCAN", "program": "dft", "energy_above_hull_meV_per_atom": 0, "magnetic_order": "ferromagnetic", "kind_of_order_is_decided_in_this_method": false}, "notes_on_the_results": {"notes": ["No value is given. The ground state has moments, which a run in PBEsol didn't keep, and this calculation is of the crystal without them.", "The run's numbers follow all the same. They may be far off.", "The DFT code relaxed the crystal again in r²SCAN, where its volume is 0.2% smaller. Linear response gave its harmonic phonons and their coupling to the electrons, on a mesh that stands for a supercell 11 Å wide. The electrons' smearing of 0.4 eV, with which the phonons were calculated, can hide a weak charge-density wave. For the sums over the Fermi surface, the phonons and their coupling were interpolated onto a much denser mesh.", "By the Boltzmann equation, phonons give a perfect crystal 24.2 μΩ cm at 300 K, as the inverse of its mean conductivity. It is 22.2 along a, 29.9 along b and 22.1 along c.", "Carriers, in r²SCAN: a plasma energy of 3.57 eV, 1.55 states per eV per atom at the Fermi level, and a root mean square speed of 0.26 × 10⁶ m/s. The plasma energy is a root mean square over directions. It is 3.63 along a, 3.12 along b and 3.90 along c.", "Scattering: λ = 0.22, and λ_tr = 0.28 with each collision counted by how much it turns the current. Half of λ_tr comes from phonons under 9.8 meV. The lifetime, by Drude's formula, is 15.9 fs.", "In μΩ cm, the resistivity is 1207 λ_tr over the square of the plasma energy in eV, times 0.99 for how fully 300 K excites the phonons, and times 0.93 for the rest: the current favours the states that scatter least, and the bands change within kT of the Fermi level. With only the temperature and the phonons' excitation changed, as in Ziman's formula, it rises by 0.343% per K at 300 K, and falls to 5.19 μΩ cm at 77 K, where that formula errs high. Half of the resistivity at 77 K comes from phonons under 9.3 meV.", "The mean free path, weighted by the current, is 5.08 nm. A square wire 8 nm wide along c, the best of three directions at right angles, would have 32.6 μΩ cm, if its walls scatter every electron diffusely. Wires in other directions may differ: in our two tests on cubic metals, they gave up to 7% more in NiAl, and about twice as much in ReO₃.", "By Drude's formula, the resistivity is scaled from the plasma energy on the Fermi surface's mesh to the converged one. The mean free path isn't scaled, and its change with the mesh isn't given. With an eighth of the points on the mesh for the Fermi surface, the resistivity comes out 4% lower, and changes by up to 4% along single directions, and the wire's differs by 3%. The density of states on the mesh for the Fermi surface is 4% below the converged one, so λ is probably about as much too low. The figure that is given for the states at the Fermi level is the converged one, and not the mesh's. The phonons' own mesh wasn't refined. The phonons were calculated directly at none of the wavevectors that would double the primitive cell, so an instability there could be missed.", "Spin fluctuations are left out, and if they are strong here they would add to the resistivity. r²SCAN treats the f electrons of Ce as ordinary band electrons, which is wrong where they are nearly localised. Their repulsion, which is left out, makes them heavier and scatters the carriers, so the real resistivity may be several times higher. Spin–orbit coupling is left out, which may matter with Ce.", "The remaining notes are on the crystal's structure and ground state.", "The magnetic order is undecided, since the lowest states are too close to rank with confidence. DFT often gives a metal weak moments that the real one lacks, so this one's may not be real."]}, "run_times": {"this_property": ["r²SCAN single point (4 atoms, 120 k-points): 6 s on 4 vCPUs (Intel Xeon).", "r²SCAN relaxation (4 atoms, 480 k-points, 4 steps): 19 s on 4 vCPUs (Intel Xeon).", "r²SCAN relaxation (4 atoms, 2,304 k-points, 3 steps): 8 s on 16 vCPUs (AMD EPYC).", "r²SCAN DFPT electron–phonon coupling with its ground state, Boltzmann resistivity and Eliashberg equations (4 atoms, 405 k-points, 15-point q-mesh, 7,680-point fine k- and q-mesh): 34 min on 16 vCPUs (AMD EPYC).", "Together these used 9.1 vCPU-hours."]}}